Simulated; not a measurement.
{"formula": "BaV4O9", "space_group": "P2/c", "property": "surface energy and band edges", "of": {"face": "(1 0 1)", "termination": "half a plane of BaO5, with 2 O at 0.17 Å beneath it as cut"}, "method": {"name": "r²SCAN+U (U = 1 eV on V) on a slab", "program": "dft", "known_error": "Magnets with a gap are untested, and on ten faces of other crystals ionisation energies were on average 0.8 eV too low in r²SCAN and 0.4 eV off in HSE06, and up to 1.7 and 1.1 too low. No slab in those tests had a U."}, "notes": ["The slab was started in the crystal's magnetic order, and no other was tried at the face.", "The band edges are the crystal's own, and leave out the face's states in the gap.", "The moments are sizes, for each element's outermost atoms, however deep those lie. Each is within a sphere whose radius is about 0.4 of its atom's shortest bond, so a change in that bond at the face changes the value by that alone.", "The cut leaves half of one plane on each side, and a face that ends in a whole plane can have very different values.", "The cut breaks 17.0 Ba–O (2.74 to 3.28 Å) and 5.7 V–O (1.97 to 2.02 Å) bonds per nm², for the two new faces together.", "The slab is bare and stoichiometric. A learned potential (PET-OMat) chose its cut and starting positions, from which r²SCAN+U relaxed it, with its middle held. A reconstruction may have been missed.", "The remaining notes are on the crystal's structure and ground state.", "r²SCAN+U can choose the wrong magnetic order, or give one to a crystal that really has none.", "A U can give moments to a compound with one d electron that really has none, as it does the metal SrVO₃, and VO₂, whose ions really pair."], "caution": "Some of these results are doubtful; see the notes after them.", "structure": {"cell": {"a": 7.769, "b": 4.975, "c": 9.345, "beta": 111.34}, "sites": [["Ba", "2e", 0, 0.172, 0.25], ["V", "4g", 0.3082, 0.262, 0.6537], ["V", "4g", 0.4315, 0.2489, 0.0495], ["O", "2f", 0.5, 0.4522, 0.25], ["O", "4g", 0.1092, 0.3613, 0.6532], ["O", "4g", 0.2375, 0.0855, 0.057], ["O", "4g", 0.3321, 0.4069, 0.4664], ["O", "4g", 0.418, 0.0804, 0.8545]], "relaxed_in": "r²SCAN+U (U = 1 eV on V)", "starting_structure": "a measured one from the Crystallography Open Database", "slab": {"atoms": 280, "thickness_A": 23.9, "surface_cell": {"a": 9.95, "b": 14.16, "gamma": 90.0}}}, "values": {"surface_energy_J_per_m2": 0.71, "ionisation_energy_eV": 5.57, "electron_affinity_eV": 4.43, "gap_at_face_eV": 0.8, "filled_surface_states_above_valence_top_eV": 0.34, "tensile_surface_stress_averaged_over_directions_N_per_m": 0.1, "outer_atoms_move_out_from_slab_middle_A": {"O": {"least": -0.27, "greatest": 0.08}, "Ba": -0.3}, "moment_within_spheres_of_topmost_atoms_μB": {"V": 0.65}, "their_moment_within_spheres_in_the_crystal_μB": {"V": 0.65}}, "ground_state": {"method": "r²SCAN+U", "program": "dft", "energy_above_hull_meV_per_atom": 7, "magnetic_order": "antiferromagnetic"}, "notes_on_the_results": {"notes": ["Relaxing moves O atoms by up to 2.1 Å, so the values are of a face that has rearranged, and may no longer end as it was cut.", "A calculation of the band edges in HSE06 failed.", "In the slab's middle, the orbitals that have a U started from the crystal's own filling. Near its faces they went on from a thinner slab's, which had started from that too. The free atoms were slightly shaken. Some or all of the outer V ions ended in another filling than the crystal's. The outer ions' other fillings weren't searched, and one may lie lower.", "The remaining notes are on the crystal's structure and ground state.", "Learned potentials relaxed some other structures of this formula and put them higher, and DFT didn't calculate them, so one may still be lower."]}, "run_times": {"this_property": ["The learned potential PET-OMat, first guess at the structure, which DFT may not use (56 atoms): 12 s on 4 vCPUs (AMD EPYC).", "The learned potential PET-OMat, screening and relaxations of candidate slabs, 6 runs: from 11 s (at most 96 atoms) to 20 min (at most 200 atoms, 11 faces) on 16 vCPUs (AMD EPYC), summing to 34 min.", "r²SCAN+U relaxation in a fixed cell, 6 runs (spin-polarised): from 12 min (56 atoms, 36 k-points, 7 steps) to 37 min (112 atoms, 4 k-points, cell with vacuum, 8 steps) on 16 vCPUs (AMD EPYC), summing to 2.1 h.", "r²SCAN+U relaxation in a fixed cell, 4 runs (spin-polarised, cell with vacuum): from 39 min (168 atoms, 4 k-points, 6 steps) to 12 h (280 atoms, 6 k-points, 7 steps) on 32 vCPUs, summing to 15 h.", "r²SCAN+U single point, 6 runs (spin-polarised): from 60 s (56 atoms, 36 k-points) to 7.3 min (112 atoms, 4 k-points, cell with vacuum) on 16 vCPUs (AMD EPYC), summing to 17 min.", "r²SCAN+U single point, 6 runs (spin-polarised, cell with vacuum): from 7.0 min (112 atoms, 9 k-points) to 55 min (280 atoms, 6 k-points) on 32 vCPUs (AMD EPYC), summing to 2.7 h.", "r²SCAN+U single point with band energies, 2 runs (bands at 14 k-points, spin-polarised, cell with vacuum): 78 min (168 atoms, 9 k-points) and 5.9 h (280 atoms, 6 k-points) on 32 vCPUs (Intel Xeon).", "r²SCAN+U single point with band energies (56 atoms, 20 k-points, bands at 1 k-point, spin-polarised): 47 s on 16 vCPUs (AMD EPYC).", "HSE06 single point with band energies (56 atoms, 12 k-points, bands at 2 k-points, spin-polarised): 12 min on 32 vCPUs (AMD EPYC).", "HSE06 single point, 2 runs (112 atoms, 4 k-points, spin-polarised, cell with vacuum): 1.9 to 4.1 h each on 32 vCPUs.", "HSE06 single point, out of memory (168 atoms, 4 k-points, spin-polarised, cell with vacuum): 83 s on 16 vCPUs (AMD EPYC).", "r²SCAN+U single point with band energies, out of memory (168 atoms, 9 k-points, bands at 14 k-points, spin-polarised, cell with vacuum): 44 min on 32 vCPUs (Intel Xeon).", "Together these used 1053 vCPU-hours.", "These runs were for 3 cuts of its faces together."]}}